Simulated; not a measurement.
{"material": "HfO2 with N on 3.12% of the anion sites and compensating vacancies on 1.56% of the O sites, as a (001) film at -2% biaxial strain", "series": ["Fluorite oxides with 2 N on anion sites and 1 anion vacancy, in a cell of 32 formula units, as a (001) film at -2% strain: the host changes", "HfO2 with 2 N on anion sites and 1 anion vacancy, in a cell of 32 formula units, as a (001) film: the strain changes"], "method": "Plane-wave PAW DFT in our DFT code, with static nuclei, in a neutral periodic cell of 32 formula units, Hf32O61N2. Structures were searched with the learned potential PET-MAD, which also proposed the steps, and relaxed on r²SCAN+rVV10's forces at the k-point (¼, ¼, ¼). Values in r²SCAN, PBEsol and LDA are each relaxed again in that functional, on its own lattice, and HSE06's are single points on the r²SCAN+rVV10 structures. Energies, gaps and charges are taken on four k-points that include Γ, after a search for lower electronic states, which also tries spin in the main method, and in the others if the gap is narrow. A gap is between the last filled and the first empty level there, a defect's included. The smooth cutoff is centred at 570 eV, or 510 eV in HSE06. The film is a bulk cell with no surfaces, whose plane is held at this strain from the same composition's stress-free polar phase (positive is tensile). It can stretch and shear out of that plane. The polar phase's long axis is a, its polar and spacer layers alternate along b, and its polar axis is c. Space groups are those of the pure oxides. The starting state was tested for a plateau by relaxing its atoms further, towards 0.001 eV/Å, and then its cell if they moved, and any fall of over 0.5 meV per formula unit was kept. The reversed states and any minimum on a route weren't tested so. Coordinations are Hoppe's effective ones, with their weighted bond lengths. The dopants' and vacancies' sites aren't searched again in the reversed state, so it can differ in energy. Uniform reversal is a climbing elastic band on which the rows of anions along c are held in step, as is the ions' net shift along a and b. The atoms are otherwise free. A barrier is its top over the starting state. That top wasn't tested for a second unstable direction, so a lower way may lie beside it. The polarisation is half the charge that a reversal moves along c, by Berry phases. Those phases, and the images' and the reversed state's energies, are at (¼, ¼, ¼). The steepest slope is the field along c at which the band's own path would run downhill throughout. Nothing is relaxed in a field, so it only estimates the intrinsic coercive field. Real films switch by nuclei and moving walls, at lower fields. The free path holds no atoms, and its barrier depends on the cell's size. It was searched with PET-MAD, on which its way between the saddles rests. The other methods have only the saddle that is highest in the main one.", "known_errors": ["The checks against measurements give mean differences, for r²SCAN+rVV10 unless another method is named. Our marks were set beforehand. A value's is in brackets, and changes between compositions or stresses have to be within 50% of their size, with 80% going the right way.", "The polarisation by the tetragonal route, against spontaneous ones inferred from Y-doped HfO2 films: 12% off on 3 values (mark 20%). This met our marks.", "That polarisation, against √3 times the remanent one of (111) HfO2 films with Ce, Y or Zr: 2.1 times as large on 5 values (mark 20%); the changes are 46% off; 2 of 2 go the right way. This missed our marks. A remanent value counts only the part of a film that is polar and switches.", "The steepest slope of a uniform reversal's energy against its polarisation, on the route where it's least, against the coercive fields along c of (111) HfO2 films with Ce, Y or Zr: 7.7 times as large on 5 values (mark 50%). This missed our marks. Films switch by nuclei and moving walls.", "Barriers have no measured values. Other dopants weren't checked, nor the effects of vacancies or strain.", "VASP's r²SCAN+rVV10 differs by 4% on 22 barriers (of 74 meV per formula unit on average).", "In undoped crystals, on 24 barriers (of 106 meV per formula unit on average), the differences from the RPA are 5% for r²SCAN+rVV10, 7% for r²SCAN, 5% for PBEsol, 9% for LDA and 12% for HSE06.", "The free path is searched twice, the second time harder, and the lower sound one is kept. ", "Our DFT code warns that the Berry phases' mesh is coarse, but 2×2×4 k-points changed 15 polarisations by 0.3% at most.", "Another quasi-random arrangement of the dopants changed 48 uniform barriers by 11% on average, and 37 meV per formula unit at most."], "doubts": ["Some of these results are doubtful; see the notes after them."], "starting_state": {"r²SCAN+rVV10": {"a_b_c_A": [5.123, 4.919, 5.13], "angles_deg": [90.1, 89.7, 90.0], "volume_per_cation_site_A3": 32.32, "by_element": {"Hf": {"coordination": 6.7, "bond_A": 2.115, "bader_charge_e": 2.71}, "O": {"coordination": 3.4, "bond_A": 2.113, "bader_charge_e": -1.36}, "N": {"coordination": 3.9, "bond_A": 2.105, "bader_charge_e": -1.73}}, "mean_anion_shifts_from_fluorite_A": {"tetragonal_along_a": 0.326, "polar_along_c": 0.286, "antipolar_along_c": 0.285}, "mean_stress_in_the_plane_GPa": -10.5}, "gap_eV": {"r²SCAN+rVV10": 3.86, "HSE06": 4.86}}, "uniform_reversal": {"by the tetragonal structure": {"motion": "The threefold oxygens go back through their fluorite sites, and the same layers end polar.", "barrier_meV_per_formula_unit": {"r²SCAN+rVV10": 72.3, "PBEsol": 66.8, "LDA": 62.0, "HSE06": 65.5}, "polarisation_uC_per_cm2": {"r²SCAN+rVV10": 55.7, "r²SCAN": 54.6, "PBEsol": 56.1, "LDA": 57.6}, "steepest_slope_as_a_field_there_and_back_MV_per_cm": {"r²SCAN+rVV10": [17.5, 14.2], "PBEsol": [16.3, 13.2], "LDA": [16.0, 12.8]}, "reversed_state's_energy_meV_per_formula_unit": {"r²SCAN+rVV10": 17.3, "r²SCAN": 16.4, "PBEsol": 15.6, "LDA": 16.6}, "no_field": "In r²SCAN the band takes another way, or is too irregular for one.", "r²SCAN+rVV10": {"tetragonal_minimum": "yes", "anions'_mean_travel_against_the_cations_A": 0.562, "effective_charge_of_an_anion_over_that_travel_e": -2.03, "images": {"charge_switched_uC_per_cm2": [0.0, 6.5, 13.4, 21.5, 32.2, 40.8, 53.1, 67.9, 79.9, 89.5, 97.6, 104.8, 111.5], "energy_meV_per_formula_unit": [0.0, 9.9, 33.0, 57.5, 69.1, 64.7, 57.6, 65.5, 72.4, 65.1, 46.4, 26.3, 17.3], "largest_force_left_eV_per_A": 0.04}}, "top": {"r²SCAN+rVV10": {"a_b_c_A": [5.123, 4.919, 5.119], "angles_deg": [89.9, 90.3, 90.0], "volume_per_cation_site_A3": 32.25, "by_element": {"Hf": {"coordination": 6.6, "bond_A": 2.117, "bader_charge_e": 2.72}, "O": {"coordination": 3.3, "bond_A": 2.117, "bader_charge_e": -1.37}, "N": {"coordination": 3.9, "bond_A": 2.11, "bader_charge_e": -1.76}}, "mean_anion_shifts_from_fluorite_A": {"tetragonal_along_a": 0.255, "polar_along_c": -0.108, "antipolar_along_c": -0.085}, "mean_stress_in_the_plane_GPa": -10.6}, "gap_eV": {"r²SCAN+rVV10": 4.11, "HSE06": 5.11}}}, "with the layers changing roles": {"motion": "The spacer layers turn polar as the polar ones turn into spacers. Halfway is the Pbcn structure, or the tetragonal one where the antipolar shift vanishes.", "barrier_meV_per_formula_unit": {"r²SCAN+rVV10": 88.1, "r²SCAN": 87.3, "PBEsol": 82.8, "LDA": 81.5, "HSE06": 82.3}, "polarisation_uC_per_cm2": {"r²SCAN+rVV10": 57.8, "r²SCAN": 56.3, "PBEsol": 58.0, "LDA": 59.7}, "steepest_slope_as_a_field_there_and_back_MV_per_cm": {"r²SCAN+rVV10": [16.9, 13.0], "r²SCAN": [16.9, 12.5], "PBEsol": [16.5, 11.8], "LDA": [16.1, 12.0]}, "reversed_state's_energy_meV_per_formula_unit": {"r²SCAN+rVV10": 38.7, "r²SCAN": 38.9, "PBEsol": 39.8, "LDA": 41.0}, "antipolar_shift_near_halfway_A": {"r²SCAN+rVV10": 0.01, "r²SCAN": 0.01, "PBEsol": 0.01, "LDA": 0.01}, "r²SCAN+rVV10": {"anions'_mean_travel_against_the_cations_A": 0.577, "effective_charge_of_an_anion_over_that_travel_e": -2.05, "images": {"charge_switched_uC_per_cm2": [0.0, 5.5, 11.2, 17.3, 24.4, 31.9, 40.6, 50.3, 64.9, 74.4, 85.2, 90.8, 97.5, 103.9, 109.8, 115.6], "energy_meV_per_formula_unit": [0.0, 6.9, 23.9, 44.4, 61.6, 69.7, 67.8, 62.2, 66.6, 80.1, 88.1, 85.5, 75.1, 59.4, 44.9, 38.7], "largest_force_left_eV_per_A": 0.07}}, "top": {"r²SCAN+rVV10": {"a_b_c_A": [5.123, 4.919, 5.127], "angles_deg": [89.6, 90.5, 90.0], "volume_per_cation_site_A3": 32.3, "by_element": {"Hf": {"coordination": 6.5, "bond_A": 2.112, "bader_charge_e": 2.72}, "O": {"coordination": 3.3, "bond_A": 2.114, "bader_charge_e": -1.37}, "N": {"coordination": 3.3, "bond_A": 2.079, "bader_charge_e": -1.75}}, "mean_anion_shifts_from_fluorite_A": {"tetragonal_along_a": 0.268, "polar_along_c": -0.131, "antipolar_along_c": 0.107}, "mean_stress_in_the_plane_GPa": -11.3}, "gap_eV": {"r²SCAN+rVV10": 3.87, "HSE06": 4.82}}}, "across the cation planes": {"motion": "The threefold oxygens go on through a plane of cations, by the Pbcm structure. That moves charge the opposite way to the other two routes.", "barrier_meV_per_formula_unit": {"r²SCAN+rVV10": 158.5, "r²SCAN": 166.8, "PBEsol": 154.9, "LDA": 156.9, "HSE06": 174.9}, "polarisation_uC_per_cm2": {"r²SCAN+rVV10": 66.7, "r²SCAN": 67.3, "PBEsol": 66.4, "LDA": 67.0}, "steepest_slope_as_a_field_there_and_back_MV_per_cm": {"r²SCAN+rVV10": [22.0, 20.7], "r²SCAN": [23.2, 21.2], "PBEsol": [22.2, 20.7], "LDA": [23.3, 22.7]}, "reversed_state's_energy_meV_per_formula_unit": {"r²SCAN+rVV10": 23.3, "r²SCAN": 22.9, "PBEsol": 21.1, "LDA": 21.8}, "r²SCAN+rVV10": {"anions'_mean_travel_against_the_cations_A": 0.692, "effective_charge_of_an_anion_over_that_travel_e": -1.97, "images": {"charge_switched_uC_per_cm2": [0.0, 9.1, 21.1, 36.2, 52.4, 63.7, 81.0, 98.6, 113.8, 125.6, 133.3], "energy_meV_per_formula_unit": [0.0, 17.3, 67.9, 123.9, 144.5, 141.1, 158.8, 132.1, 73.4, 33.6, 23.3], "largest_force_left_eV_per_A": 0.03}}, "top": {"r²SCAN+rVV10": {"a_b_c_A": [5.123, 4.919, 5.117], "angles_deg": [89.3, 90.1, 90.0], "volume_per_cation_site_A3": 32.24, "by_element": {"Hf": {"coordination": 6.2, "bond_A": 2.106, "bader_charge_e": 2.7}, "O": {"coordination": 3.1, "bond_A": 2.098, "bader_charge_e": -1.36}, "N": {"coordination": 4.0, "bond_A": 2.086, "bader_charge_e": -1.71}}, "mean_anion_shifts_from_fluorite_A": {"tetragonal_along_a": 0.374, "polar_along_c": 0.701, "antipolar_along_c": 0.692}, "mean_stress_in_the_plane_GPa": -6.1}, "gap_eV": {"r²SCAN+rVV10": 3.37, "HSE06": 4.38}}}}, "easiest_uniform_route": {"r²SCAN+rVV10": "by the tetragonal structure", "PBEsol": "by the tetragonal structure", "LDA": "by the tetragonal structure", "HSE06": "by the tetragonal structure"}, "lowest_free_path_found": {"search": "PET-MAD relaxed 14 paths, towards 3 reversed states. The one that was kept, by its r²SCAN+rVV10 top, began as the route across the cation planes, taken by single rows of oxygen. It has 5 high summits in PET-MAD, of which r²SCAN+rVV10 refined 1.", "barrier_meV_per_formula_unit": {"r²SCAN+rVV10": 42.6, "r²SCAN": 42.5, "PBEsol": 39.8, "LDA": 41.9, "HSE06": 43.5}, "PET-MAD": {"deepest_well_on_the_way_under_both_polar_states_meV_per_formula_unit": 58}, "r²SCAN+rVV10": {"barrier_eV_per_cell": 1.36, "barrier_over_the_lowest_uniform_one": 0.59, "rows_of_oxygen_at_the_top": {"under a fifth of the way": 0, "on their way": 1, "over four fifths of the way": 7}}, "top": {"r²SCAN+rVV10": {"a_b_c_A": [5.123, 4.919, 5.139], "angles_deg": [88.8, 90.1, 90.0], "volume_per_cation_site_A3": 32.37, "by_element": {"Hf": {"coordination": 6.6, "bond_A": 2.113, "bader_charge_e": 2.71}, "O": {"coordination": 3.4, "bond_A": 2.11, "bader_charge_e": -1.36}, "N": {"coordination": 4.0, "bond_A": 2.101, "bader_charge_e": -1.73}}, "mean_anion_shifts_from_fluorite_A": {"tetragonal_along_a": 0.28, "polar_along_c": 0.925, "antipolar_along_c": 0.921}, "mean_stress_in_the_plane_GPa": -10.2}, "gap_eV": {"r²SCAN+rVV10": 3.55, "HSE06": 4.55}}}, "changes": {"from": "HfO2 with N on 3.12% of the anion sites and compensating vacancies on 1.56% of the O sites, as a (001) film at 0% biaxial strain", "the barrier to uniform reversal by the tetragonal structure, in meV per formula unit": {"r²SCAN+rVV10": -2.3, "PBEsol": -4.2, "LDA": -6.5, "HSE06": -5.8, "methods_agree_on_the_sign": "yes among these, but there is no value in r²SCAN"}, "the barrier to uniform reversal with the layers changing roles, in meV per formula unit": {"r²SCAN+rVV10": 12.3, "r²SCAN": 11.4, "PBEsol": 11.7, "LDA": 9.3, "HSE06": 12.9, "methods_agree_on_the_sign": "yes"}, "the barrier to uniform reversal across the cation planes, in meV per formula unit": {"r²SCAN+rVV10": -25.8, "r²SCAN": -28.3, "PBEsol": -27.0, "LDA": -23.6, "HSE06": -34.6, "methods_agree_on_the_sign": "yes"}, "the barrier on the lowest free path found, in meV per formula unit": {"r²SCAN+rVV10": -0.9, "r²SCAN": -0.4, "PBEsol": -0.2, "LDA": 0.1, "HSE06": 0.3, "methods_agree_on_the_sign": "too close to tell", "note": "The other case's record lists a doubt on this."}, "the polarisation that reverses by the tetragonal structure, in μC/cm²": {"r²SCAN+rVV10": 5.7, "r²SCAN": 6.1, "PBEsol": 5.6, "LDA": 5.0, "methods_agree_on_the_sign": "yes"}, "the polarisation that reverses across the cation planes, in μC/cm²": {"r²SCAN+rVV10": -0.9, "r²SCAN": -1.2, "PBEsol": -0.8, "LDA": -0.1, "methods_agree_on_the_sign": "too close to tell"}}, "r²SCAN+rVV10_structure_at_the_top_by_the_tetragonal_structure": {"cell_A": [[10.246, 0.0, 0.0], [0.0, 9.839, 0.0], [-0.052, 0.025, 10.238]], "fractional_positions": {"Hf": "0.9947 0.9965 0.0233; 0.9956 0.0050 0.5239; 0.0077 0.2461 0.2758; 0.0084 0.2447 0.7747; 0.9880 0.5020 0.0273; 0.9933 0.5046 0.5306; 0.0085 0.7441 0.2810; 0.0073 0.7494 0.7723; 0.2626 0.0025 0.2760; 0.2559 0.0037 0.7752; 0.2464 0.2457 0.0288; 0.2481 0.2447 0.5214; 0.2609 0.5004 0.2755; 0.2506 0.4975 0.7730; 0.2348 0.7439 0.0289; 0.2464 0.7464 0.5226; 0.4914 0.9996 0.0223; 0.4867 0.0061 0.5234; 0.4979 0.2352 0.2896; 0.5065 0.2454 0.7806; 0.4836 0.5193 0.0143; 0.4928 0.5035 0.5313; 0.5138 0.7346 0.2759; 0.5042 0.7554 0.7667; 0.7564 0.0042 0.2722; 0.7541 0.9947 0.7727; 0.7582 0.2408 0.0157; 0.7460 0.2456 0.5238; 0.7600 0.5074 0.2802; 0.7494 0.5005 0.7778; 0.7356 0.7371 0.0314; 0.7449 0.7476 0.5265", "O": "0.1469 0.1124 0.1451; 0.1071 0.1137 0.3945; 0.1444 0.1186 0.6451; 0.1075 0.1140 0.8956; 0.0955 0.3601 0.1295; 0.1615 0.3586 0.3771; 0.0941 0.3683 0.6381; 0.1548 0.3610 0.8846; 0.1386 0.6087 0.1485; 0.1107 0.6118 0.3989; 0.1439 0.6202 0.6464; 0.0984 0.6138 0.8967; 0.0842 0.8530 0.1280; 0.1610 0.8587 0.3767; 0.0958 0.8642 0.6285; 0.1584 0.8609 0.8791; 0.3977 0.1318 0.1446; 0.3947 0.1330 0.6539; 0.3558 0.1359 0.8974; 0.3674 0.3816 0.1359; 0.4110 0.3904 0.3851; 0.3419 0.3877 0.6298; 0.4021 0.3891 0.8772; 0.3817 0.6405 0.1451; 0.3597 0.6309 0.3958; 0.3925 0.6340 0.6462; 0.3502 0.6352 0.8965; 0.3337 0.8937 0.1186; 0.4120 0.8793 0.3806; 0.3452 0.8849 0.6322; 0.4094 0.8937 0.8740; 0.6460 0.1499 0.1581; 0.6144 0.1077 0.4064; 0.6459 0.1249 0.6566; 0.6099 0.1209 0.9057; 0.6586 0.3539 0.3673; 0.5953 0.3684 0.6408; 0.6459 0.3748 0.9095; 0.6123 0.6110 0.4052; 0.6435 0.6211 0.6481; 0.5991 0.6232 0.8871; 0.5890 0.8682 0.1365; 0.6656 0.8531 0.3734; 0.6003 0.8706 0.6314; 0.6550 0.8648 0.8858; 0.8991 0.1309 0.1430; 0.8580 0.1364 0.3933; 0.8952 0.1355 0.6419; 0.8594 0.1254 0.8912; 0.8350 0.3846 0.1344; 0.9126 0.3881 0.3842; 0.8400 0.3888 0.6319; 0.8997 0.3763 0.8855; 0.8911 0.6335 0.1522; 0.8627 0.6369 0.4032; 0.8915 0.6307 0.6538; 0.8485 0.6251 0.9041; 0.8345 0.8895 0.1260; 0.9108 0.8919 0.3782; 0.8483 0.8854 0.6327; 0.9076 0.8823 0.8801", "N": "0.3622 0.1313 0.3990; 0.6317 0.5943 0.1450"}}, "notes_on_the_results": {"doubts": ["In r²SCAN the band by the tetragonal structure settled on another way than in r²SCAN+rVV10, so its top (107.1 meV per formula unit) isn't counted as this route's barrier.", "In PET-MAD the free path passes through a structure 58 meV per formula unit below both polar states. The barrier that is given counts from the start, and the climb out of that structure is larger."]}, "run_times": ["tighter r²SCAN+rVV10 relaxations of the phases in our DFT code, 7 runs (95 atoms): 68 to 257 s each on 8 vCPUs (AMD EPYC 9755, Intel Xeon).", "one route's r²SCAN+rVV10 relaxations and elastic bands in our DFT code, with starts and steps from PET-MAD, 3 runs (95 atoms): 1,065 to 1,981 s each on 8 vCPUs (AMD EPYC 9755).", "a search for paths with PET-MAD, and its r²SCAN+rVV10 saddles in our DFT code, 2 runs (95 atoms): 1,007 to 1,854 s each on 16 vCPUs (AMD EPYC 9755, Intel Xeon 6975P-C).", "r²SCAN+rVV10 single points in our DFT code, with a search for lower electronic states and Bader charges (95 atoms): 2,364 s on 8 vCPUs (AMD EPYC 9755).", "the phases, bands and saddle relaxed again in r²SCAN, in our DFT code, with steps from PET-MAD (95 atoms): 3,649 s on 8 vCPUs (AMD EPYC 9755).", "tighter r²SCAN relaxations of the phases in our DFT code (95 atoms): 444 s on 8 vCPUs (AMD EPYC 9755).", "r²SCAN single points in our DFT code, with a search for lower electronic states (95 atoms): 1,196 s on 8 vCPUs (AMD EPYC 9755).", "the phases, bands and saddle relaxed again in PBEsol, in our DFT code, with steps from PET-MAD (95 atoms): 2,521 s on 8 vCPUs (AMD EPYC 9755).", "tighter PBEsol relaxations of the phases in our DFT code (95 atoms): 280 s on 8 vCPUs (AMD EPYC 9755).", "PBEsol single points in our DFT code, with a search for lower electronic states (95 atoms): 337 s on 8 vCPUs (AMD EPYC 9755).", "the phases, bands and saddle relaxed again in LDA, in our DFT code, with steps from PET-MAD (95 atoms): 2,003 s on 8 vCPUs (AMD EPYC 9755).", "tighter LDA relaxations of the phases in our DFT code (95 atoms): 340 s on 8 vCPUs (AMD EPYC 9755).", "LDA single points in our DFT code, with a search for lower electronic states (95 atoms): 209 s on 8 vCPUs (AMD EPYC 9755).", "HSE06 single points in our DFT code, with a search for lower electronic states (95 atoms): 88 s on one H100.", "r²SCAN+rVV10 single points in our DFT code, with a search for lower electronic states and Berry phases (95 atoms): 3,363 s on 8 vCPUs (AMD EPYC 9755).", "r²SCAN single points in our DFT code, with a search for lower electronic states and Berry phases (95 atoms): 3,347 s on 8 vCPUs (AMD EPYC 9755).", "PBEsol single points in our DFT code, with a search for lower electronic states and Berry phases (95 atoms): 934 s on 8 vCPUs (AMD EPYC 9755).", "LDA single points in our DFT code, with a search for lower electronic states and Berry phases (95 atoms): 847 s on 8 vCPUs (AMD EPYC 9755)."]}